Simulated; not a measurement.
{"formula": "LaRu2SbN", "space_group": "Cmcm", "property": "Bader charges", "method": {"name": "r²SCAN, with Bader's analysis of the density", "program": "our DFT code", "known_error": "In our tests on over 100 crystals, our DFT code's and VASP's mean charges of an element differed by 0.01 e in the median, and by about 0.3 e at most, in perchlorates, where our DFT code's match a calculation with all the electrons."}, "notes": ["A Bader charge is not an oxidation state: in a salt it's usually smaller, and in an alloy it also counts how the atoms share the space.", "Our own script averages the atoms' charges, and gives any maximum of the density on a bond between two like atoms of a non-metal or metalloid to those atoms.", "Electrons between the atoms, as in an electride, count as an atom's unless the density has a maximum there.", "The values leave out spin–orbit coupling."], "structure": {"cell": {"a": 4.088, "b": 11.828, "c": 7.456}, "sites": [["La", "4c", 0, 0.452, 0.25], ["Ru", "8f", 0, 0.1525, 0.0503], ["Sb", "4c", 0, 0.7284, 0.25], ["N", "4a", 0, 0, 0]], "relaxed_in": "r²SCAN", "starting_structure": "a calculated one from the Alexandria database"}, "values": {"mean_charges_e": {"La": 1.64, "Ru": -0.17, "Sb": -0.06, "N": -1.23}, "mean_basin_volumes_Å3": {"La": 20.6, "Ru": 18.5, "Sb": 20.7, "N": 11.9}}, "ground_state": {"method": "r²SCAN", "program": "our DFT code", "energy_above_hull_meV_per_atom": 64, "magnetic_order": "none"}, "run_times": {"this_property": ["Our DFT code, r²SCAN single point with Bader charges (10 atoms, 540 k-points): 50 s on 4 vCPUs (AMD EPYC)."]}}